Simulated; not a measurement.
{"formula": "LaYCu2O2S2", "space_group": "P4mm", "property": "Seebeck coefficient against doping and temperature", "of": {"carriers": "holes"}, "method": {"name": "Boltzmann equation at a constant relaxation time, on r²SCAN's bands with spin–orbit coupling", "program": "The DFT code and BoltzTraP2 26.3.1", "known_error": "In our only tests with gaps over 1 eV in r²SCAN, on three oxides and TiCoSb, whose gaps reach 2.2 eV, it fell short of all 14 measured coefficients, typically by a third. Our checks add no k-points between the lines that a note describes, so a value can occasionally be off by several times what they show, above all where many bands cross near an edge, as in a supercell."}, "notes": ["Each mass is that of one parabolic band with as many holes and the same conductivity or Seebeck coefficient.", "The values without an axis are for grains of all orientations side by side.", "While one sign of carrier conducts, the coefficient depends on how the relaxation time changes with energy, and not on its length. The second set of values has scattering in proportion to the density of states, which in doped crystals missed measurements by more, nearly always falling short, and sometimes had the wrong sign.", "The highest power factor is sought among the dopings of 10¹⁷ to 10²¹ per cm³ that give the coefficient the carriers' own sign, and leave the Fermi level within 0.5 eV of the gap.", "Doping only moves the Fermi level in the static crystal's bands, which is crude at 10²¹ per cm³. Phonon drag and polarons are left out, and whether the crystal can be so doped or so heated isn't calculated.", "The remaining notes are on the crystal's structure and ground state.", "r²SCAN binds monovalent Cu in oxides too weakly against divalent Cu and the metal, by about 0.1 eV for each Cu atom in our test against measurement. So it makes Cu₂O unstable against CuO and Cu, though the real one is stable.", "r²SCAN puts Cu's and Ag's filled d levels too high, so such a compound's gap is typically 0.6 to 1.1 eV too narrow, and can close."], "structure": {"cell": {"a": 3.898, "c": 8.435}, "sites": [["La", "1a", 0, 0, 0], ["Y", "1b", 0.5, 0.5, 0.285], ["Cu", "2c", 0.5, 0, 0.6387], ["O", "2c", 0.5, 0, 0.1568], ["S", "1a", 0, 0, 0.4778], ["S", "1b", 0.5, 0.5, 0.8089]], "relaxed_in": "r²SCAN", "starting_structure": "a calculated one from the Open Quantum Materials Database"}, "values": {"net_doping_per_cm3": [1e+18, 1e+19, 1e+20, 1e+21], "seebeck_coefficient_microvolt_per_K": {"300 K": [612, 414, 224, 76], "600 K": [704, 506, 310, 131], "900 K": [754, 556, 358, 170]}, "seebeck_coefficient_with_scattering_by_density_of_states_microvolt_per_K": {"300 K": [540, 344, 160, 46], "600 K": [644, 447, 253, 92], "900 K": [702, 503, 307, 127]}, "seebeck_coefficient_by_axis_microvolt_per_K": {"a": {"300 K": [616, 419, 229, 79], "600 K": [708, 510, 314, 133], "900 K": [756, 558, 360, 171]}, "c": {"300 K": [574, 376, 183, 23], "600 K": [654, 456, 260, 91], "900 K": [721, 523, 327, 158]}}, "conductivity_over_relaxation_time_1e18_per_ohm_m_s": {"300 K": [0.021, 0.21, 2.0, 15], "600 K": [0.016, 0.16, 1.6, 14], "900 K": [0.014, 0.14, 1.3, 12]}, "conductivity_over_relaxation_time_by_axis_1e18_per_ohm_m_s": {"a": {"300 K": [0.028, 0.28, 2.7, 22], "600 K": [0.023, 0.23, 2.2, 19], "900 K": [0.019, 0.19, 1.9, 17]}, "c": {"300 K": [0.0067, 0.066, 0.6, 2.4], "600 K": [0.0036, 0.036, 0.34, 2.0], "900 K": [0.0025, 0.025, 0.24, 1.8]}}, "undoped_seebeck_coefficient_microvolt_per_K": {"900 K": -616}, "undoped_seebeck_coefficient_with_scattering_by_density_of_states_microvolt_per_K": {"900 K": -1029}, "undoped_seebeck_coefficient_by_axis_microvolt_per_K": {"a": {"900 K": -594}, "c": {"900 K": -806}}, "undoped_conductivity_over_relaxation_time_1e18_per_ohm_m_s": {"900 K": 5.2e-05}, "undoped_conductivity_over_relaxation_time_by_axis_1e18_per_ohm_m_s": {"a": {"900 K": 7e-05}, "c": {"900 K": 1.6e-05}}, "undoped_carriers_of_each_sign_per_cm3": {"900 K": 880000000000000.0}, "fermi_level_below_the_valence_band_top_eV": {"300 K": [-0.11, -0.05, 0.01, 0.12], "600 K": [-0.3, -0.18, -0.05, 0.1], "900 K": [-0.5, -0.32, -0.14, 0.07]}, "conductivity_mass_in_electron_masses": {"300 K": [1.4, 1.4, 1.4, 1.9], "600 K": [1.7, 1.7, 1.8, 2.1], "900 K": [2.1, 2.1, 2.1, 2.3]}, "seebeck_mass_in_electron_masses": {"300 K": [2.5, 2.5, 2.5, 2.6], "600 K": [2.6, 2.6, 2.6, 2.5], "900 K": [2.5, 2.5, 2.5, 2.5]}, "highest_power_factor_over_relaxation_time_1e10_W_per_m_K2_s": {"300 K": 12, "600 K": 24, "900 K": 35}, "doping_at_that_power_factor_per_cm3": {"300 K": 3e+20, "600 K": 6e+20, "900 K": 1e+21}, "seebeck_coefficient_at_that_power_factor_microvolt_per_K": {"300 K": 149, "600 K": 164, "900 K": 173}, "gap_of_these_bands_eV": 1.92}, "ground_state": {"method": "r²SCAN", "program": "dft", "energy_above_hull_meV_per_atom": 29, "magnetic_order": "none"}, "notes_on_the_results": {"notes": ["The bands have a gap of 1.92 eV, against a gap of 1.93 eV without spin–orbit coupling. r²SCAN puts empty f bands too low and filled ones too high, so these results would be unreliable if the narrow f bands of La lay near a band edge, which this calculation doesn't tell.", "Within 0.3 eV of their top, the valence bands have maxima at Γ (one valley, shared by 2 bands).", "The sums count the calculated bands' states within 1.2 eV of the band edges, with BoltzTraP2's limit on the Fermi function's argument (fd._FD_XMAX) set to 60. For the second set, our script finds the mean squared velocity at each energy in bins of 0.005 meV, on up to eight randomly shifted k-meshes.", "BoltzTraP2 interpolated the bands from 288 k-points that symmetry leaves distinct, and misses further points near the edges by about 1 meV. The crystal's lattice planes lie up to 8.4 Å apart, so each k-point near a band edge was put on a line of 12 across the zone, at right angles to those planes. As a check, the sums were repeated with lines of half as many, and with a Fourier series that is smoother from one line to the next, each time with other random shifts. That changes the given tables of Seebeck coefficients and conductivities by 1% or less, with a coefficient's size taken as at least 86 μV/K and at most 500.", "The undoped values hang on the gap, and the coefficient above all on the assumption that electrons and holes have the same relaxation time. At 900 K they hold only for a perfect crystal, since a real one's defects can outnumber so few carriers. At 300 and 600 K so few carriers cross the gap that they aren't given."]}, "run_times": {"this_property": ["r²SCAN+SOC single point with band energies, 3 runs (8 atoms, 64 k-points): from 6 s (bands at 30 k-points) to 12 s (bands at 40 k-points) on 16 vCPUs, summing to 29 s.", "r²SCAN+SOC single point with band energies (8 atoms, 64 k-points, bands at 194 k-points): 3.7 min on 4 vCPUs (Intel Xeon).", "BoltzTraP2, band interpolation and Boltzmann transport, 3 runs (8 atoms, 14 bands): from 16 s to 26 s (both of those: 288 irreducible k-points) on 4 vCPUs (AMD EPYC), summing to 63 s.", "BoltzTraP2, band interpolation and search for valleys (8 atoms, 14 bands, 100 irreducible k-points): 3 s on 4 vCPUs (Intel Xeon).", "Together these used 27 vCPU-minutes."]}}